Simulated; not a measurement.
{"material": "amorphous Ge₃₆As₂₅Te₃₉", "family": "selector and phase-change alloys", "design": {"base": "Ge", "second": "Te", "second_percent": 39, "third": "As", "third_percent": 25, "fourth": null, "fourth_percent": 0}, "nominal_atomic_percent": {"As": 25.0, "Ge": 36.0, "Te": 39.0}, "method": "One cell of this glass, which learned potentials quenched from the melt and DFT then relaxed. One cell's values scatter about the glass's. The melts were cooled under a load, which was chosen to bring six trial glasses near their measured densities. So fast a quench leaves more disorder than a real glass has, and the composition may really crystallise or unmix. VASP then calculated the cells in r²SCAN+rVV10 at one k-point, without spin. A cell counts as relaxed if no force is over 0.15 eV/Å. A learned potential proposes how the ions follow a strain or a field, and directions in which it slides are pinned. That can leave one cell's modulus a fifth too high. The moduli are Voigt's averages, an upper bound. Neighbours are counted within 0.4 Å of the sum of their covalent radii but not across four-membered rings, and their means are over the atoms. The mean bond length averages each kind of bond's median. The formation energy is from the elements' crystals and molecules, whose runs had their own cutoff and k-meshes, with no correction. The electrons' responses are plain r²SCAN's. The spectrum is of independent electrons on a finer mesh, with the empty bands raised by HSE06's shift. Tauc's line is fitted where α is 100,000 to 400,000 per cm. The index is at 1550 nm, from that spectrum alone. The index leaves out the defects' absorption, below the Tauc gap or under 0.25 eV in r²SCAN. A nearly gapless cell's index can be a fifth from the others'.", "check_against_measurements": {"summary": "Against measurements on chalcogenide films and glasses, this method's mean error, and its root-mean-square error in a change, were: density 3% low and 4% (32 cases, and 1 with no value); Young's modulus 14% low and 20% (32 cases); index 7% high and 11% (18 cases); dielectric constant κ 4% high and 24% (8 cases, and 2 with no value); Tauc gap 22% low and 29% (27 cases). Over amorphous materials of all sorts, they were 1% high and 2% for 50 bond lengths, and 1% high and 13% for 53 coordination numbers. Between like materials the Tauc gap did no better than predicting no change. There were too few cases to judge dielectric constant κ. No formation energy or thermal conductivity was compared.", "properties": {"density": {"bar": "met", "least_change_taken_as_resolved": "10%"}, "Young's modulus": {"bar": "missed, with an error in a change of 20%, against a bar of 13% and 44% for predicting no change", "least_change_taken_as_resolved": "22%"}, "refractive index": {"bar": "missed, with an error in a change of 11%, against a bar of 3.5% and 22% for predicting no change", "least_change_taken_as_resolved": "13%"}, "mean bond length": {"bar": "missed, with an error in a change of 2.7% among films, against a bar of 2% and 22% for predicting no change", "least_change_taken_as_resolved": "4%"}, "mean coordination number": {"bar": "missed, with an error in a change of 13% (15% among films), against a bar of 10% and 69% for predicting no change", "least_change_taken_as_resolved": "17%"}}, "failed": {"Tauc gap, between like materials": "an error in a change of 29%, against a bar of 9% and 24% for predicting no change"}}, "atoms_in_the_cell": {"As": 24, "Ge": 35, "Te": 38}, "density_g_per_cm3": 5.289, "youngs_modulus_gpa": 31.122, "mean_coordination": 3.052, "mean_bond_length_angstrom": 2.6, "formation_energy_ev_per_atom": 0.078, "bulk_modulus_gpa": 21.637, "shear_modulus_gpa": 12.347, "failures": [], "structure_from_the_learned_potential": {"cubic_cell_side_angstrom": 14.228, "positions_angstrom": {"As": [[6.358, 10.911, 13.364], [1.557, 4.661, 10.815], [3.836, 6.355, 4.156], [1.141, 3.501, 6.841], [10.928, 11.039, 7.366], [7.868, 6.077, 9.814], [6.212, 4.204, 2.032], [11.391, 5.24, 6.611], [8.902, 14.122, 12.116], [3.883, 1.536, 0.271], [13.221, 0.309, 5.291], [8.432, 2.041, 0.736], [11.096, 13.793, 13.146], [1.842, 1.42, 13.026], [6.454, 6.633, 2.383], [2.175, 6.374, 5.962], [0.455, 7.186, 8.488], [0.771, 9.605, 8.008], [2.227, 13.627, 7.32], [13.399, 11.317, 7.016], [7.44, 14.134, 14.189], [6.173, 7.679, 10.68], [5.468, 0.58, 12.863], [6.877, 1.464, 9.47]], "Ge": [[4.17, 10.893, 12.193], [3.126, 10.853, 1.478], [12.025, 7.229, 3.224], [7.889, 7.456, 0.564], [11.643, 8.211, 0.849], [6.529, 2.471, 11.694], [2.282, 13.382, 9.811], [4.084, 9.265, 8.573], [11.684, 7.654, 5.813], [14.225, 3.882, 9.012], [7.293, 8.734, 12.705], [12.437, 2.371, 4.198], [12.581, 1.976, 1.696], [0.626, 10.261, 12.804], [8.551, 7.778, 8.015], [4.468, 3.935, 0.268], [0.769, 14.09, 3.562], [13.379, 4.289, 5.46], [4.339, 1.758, 4.516], [0.444, 1.135, 7.131], [1.005, 10.013, 3.988], [5.572, 7.274, 5.797], [7.344, 12.463, 2.821], [10.755, 13.816, 5.782], [4.345, 0.685, 6.768], [12.663, 5.738, 8.605], [10.796, 0.494, 8.181], [1.91, 8.855, 5.959], [0.852, 7.047, 10.901], [1.024, 3.751, 13.09], [10.236, 11.692, 0.161], [9.574, 6.679, 11.448], [10.538, 0.819, 0.96], [5.036, 4.165, 4.234], [8.299, 6.011, 3.943]], "Te": [[2.762, 12.478, 13.735], [11.011, 8.677, 8.605], [12.807, 3.811, 14.057], [10.131, 13.036, 2.591], [2.301, 5.299, 0.517], [0.164, 12.15, 10.679], [13.201, 1.335, 9.394], [9.196, 2.55, 8.872], [2.006, 2.182, 3.464], [4.098, 6.472, 7.964], [11.624, 5.216, 10.908], [10.499, 5.046, 2.896], [4.293, 9.892, 5.921], [9.308, 9.134, 1.98], [9.464, 5.627, 13.863], [9.964, 1.965, 4.774], [9.091, 2.537, 12.412], [5.074, 2.837, 8.092], [7.486, 11.605, 5.393], [12.832, 10.825, 4.432], [6.13, 0.672, 2.927], [5.389, 4.738, 12.153], [9.023, 8.183, 5.301], [2.784, 1.643, 10.591], [9.724, 9.269, 11.962], [13.203, 8.166, 12.254], [6.662, 13.653, 7.023], [12.646, 10.71, 0.766], [1.473, 8.843, 1.696], [7.195, 4.454, 5.725], [4.619, 12.181, 9.981], [14.024, 14.103, 1.161], [6.859, 9.656, 8.996], [2.648, 12.194, 3.775], [0.112, 5.923, 3.64], [5.622, 10.08, 1.519], [2.863, 8.557, 12.048], [10.333, 12.494, 9.514]]}}, "structure_relaxed_by_dft": {"cubic_cell_side_angstrom": 14.236, "positions_angstrom": {"As": [[6.777, 11.284, 13.13], [1.497, 4.608, 10.889], [3.757, 6.444, 4.15], [1.013, 3.473, 6.893], [11.113, 11.13, 7.382], [7.93, 5.953, 10.013], [6.214, 4.381, 2.036], [11.194, 5.125, 6.83], [9.011, 14.204, 12.191], [3.937, 1.413, 0.385], [13.072, 0.278, 5.374], [8.563, 2.227, 0.723], [11.236, 13.945, 13.163], [1.868, 1.33, 13.167], [6.332, 6.875, 2.318], [2.086, 6.348, 6.001], [0.295, 7.104, 8.402], [0.809, 9.574, 7.959], [2.165, 13.647, 7.232], [13.609, 11.368, 6.967], [7.552, 0.073, 0.013], [6.34, 7.615, 10.887], [5.534, 0.582, 12.915], [6.884, 1.37, 9.574]], "Ge": [[4.539, 10.753, 12.085], [3.397, 9.815, 1.184], [12.04, 7.4, 3.507], [7.942, 7.654, 0.607], [11.725, 8.27, 1.025], [6.552, 2.51, 11.754], [2.364, 13.441, 9.72], [3.919, 9.377, 8.605], [11.338, 7.526, 6.07], [14.158, 3.838, 9.107], [7.479, 8.934, 12.743], [12.341, 2.355, 4.339], [12.708, 1.98, 1.891], [1.215, 10.148, 11.989], [7.367, 7.05, 7.532], [4.473, 3.868, 0.325], [0.802, 13.623, 3.881], [13.226, 4.267, 5.616], [4.196, 1.889, 4.495], [0.308, 1.12, 7.159], [1.076, 9.898, 3.786], [5.332, 7.373, 5.914], [7.394, 12.946, 2.781], [10.598, 13.95, 5.822], [4.308, 0.71, 6.693], [12.559, 5.688, 8.764], [10.763, 0.539, 8.235], [1.875, 8.821, 5.855], [0.859, 6.99, 10.798], [1.025, 3.695, 13.175], [10.362, 11.743, 0.079], [9.64, 6.68, 11.532], [10.653, 0.948, 0.975], [4.94, 4.282, 4.189], [8.135, 6.255, 3.965]], "Te": [[2.593, 11.763, 13.645], [11.032, 8.763, 8.487], [12.844, 3.807, 14.23], [10.129, 13.072, 2.533], [2.33, 5.261, 0.572], [0.216, 12.157, 10.557], [13.15, 1.323, 9.476], [9.169, 2.568, 8.959], [1.859, 1.923, 3.452], [3.925, 6.465, 8.053], [11.828, 5.393, 11.218], [10.409, 5.253, 3.137], [4.288, 9.869, 5.843], [9.434, 9.243, 2.03], [9.422, 5.699, 13.963], [9.792, 2.053, 4.729], [9.153, 2.66, 12.367], [5.109, 2.741, 8.181], [7.269, 11.77, 5.191], [12.971, 10.867, 4.415], [6.289, 1.127, 3.003], [5.344, 4.713, 12.23], [8.821, 8.275, 5.523], [2.866, 1.588, 10.754], [9.945, 9.254, 11.992], [13.519, 8.369, 12.388], [6.803, 13.989, 6.671], [12.756, 10.737, 0.735], [1.084, 8.414, 1.695], [7.139, 4.496, 5.682], [4.628, 12.175, 9.796], [13.936, 13.961, 1.469], [6.72, 9.428, 8.959], [2.873, 11.687, 3.081], [14.227, 5.857, 3.801], [6.088, 11.027, 1.415], [3.098, 8.361, 11.36], [10.385, 12.508, 9.534]]}}, "run_times": ["melt and quench on a learned NEP in LAMMPS, and an anneal on PET-MAD-S 1.6, 6 runs (97 to 103 atoms): 1,156 to 1,306 s each on 4 vCPUs (AMD EPYC).", "r²SCAN+rVV10 relaxation in VASP, 6 runs (97 to 103 atoms): 734 to 2,142 s each on 16 vCPUs (AMD EPYC, Intel Xeon).", "r²SCAN response to a field in VASP, 3 runs (97 to 103 atoms): 2,105 to 2,294 s each on 16 vCPUs (AMD EPYC, Intel Xeon).", "r²SCAN+rVV10 force constants in VASP, 3 runs (97 to 103 atoms): 524 to 556 s each on 16 vCPUs (AMD EPYC, Intel Xeon).", "r²SCAN+rVV10 elastic constants in VASP, 6 runs (97 to 103 atoms): 951 to 1,643 s each on 16 vCPUs (AMD EPYC, Intel Xeon).", "HSE06 levels in VASP, 4 runs (97 to 103 atoms): 124 to 301 s each on 16 vCPUs (AMD EPYC).", "r²SCAN optical spectrum in VASP, 4 runs (97 to 103 atoms): 440 to 721 s each on 16 vCPUs (AMD EPYC, Intel Xeon).", "r²SCAN response to a field in VASP, with no result: 98 s on 16 vCPUs (AMD EPYC)."]}